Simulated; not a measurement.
{"formula": "AgCuInGaTe4", "space_group": "I-4", "property": "electric field gradients and quadrupole couplings", "method": {"name": "r²SCAN+rVV10", "program": "dft", "known_error": "In our tests on 74 crystals, 83 quadrupole couplings of various elements lay typically 10% from the measured ones, and within 25% four times in five, though small ones can be far off."}, "notes": ["The gradients are for atoms at rest. Vzz is the tensor's principal value of largest size. A coupling is the size of eQVzz/h, for the isotope's tabulated quadrupole moment Q (Stone, IAEA, INDC(NDS)-0833, 2021).", "Spin–orbit coupling is left out, which can move the gradients at and beside In and Te. In our tests it moved some heavy elements' by next to nothing, and Bi's in Bi₂Se₃ by over half.", "The remaining notes are on the crystal's structure and ground state.", "r²SCAN+rVV10 puts Cu's and Ag's filled d levels too high, so such a compound's gap is typically 0.6 to 1.1 eV too narrow, and can close.", "With spin–orbit coupling a gap in r²SCAN+rVV10 is usually too narrow, so it needn't be nearer the real one than the gap without."], "values": {"sites": {"Ag": {"Vzz_1e21_V_per_m2": 1.84, "asymmetry": 0.0}, "Cu": {"Vzz_1e21_V_per_m2": 0.35, "asymmetry": 0.0, "Vzz_axis": "along c", "isotope": "63Cu", "quadrupole_coupling_size_MHz": 1.87, "highest_NQR_line_MHz": 0.933}, "In": {"Vzz_1e21_V_per_m2": 1.69, "asymmetry": 0.0, "isotope": "115In", "quadrupole_coupling_size_MHz": 31.5, "highest_NQR_line_MHz": 5.26}, "Ga": {"Vzz_1e21_V_per_m2": -0.52, "asymmetry": 0.0, "isotope": "69Ga", "quadrupole_coupling_size_MHz": 2.17, "highest_NQR_line_MHz": 1.08}, "Te": {"Vzz_1e21_V_per_m2": -26.3, "asymmetry": 0.71}}}, "structure": {"cell": {"a": 6.258, "c": 12.247}, "sites": [["Ag", "2a", 0, 0, 0], ["Cu", "2c", 0, 0.5, 0.25], ["In", "2d", 0, 0.5, 0.75], ["Ga", "2b", 0, 0, 0.5], ["Te", "8g", 0.224, 0.2581, 0.3744]], "relaxed_in": "r²SCAN+rVV10", "starting_structure": "a calculated one from the Materials Project"}, "ground_state": {"method": "r²SCAN+rVV10", "program": "dft", "energy_above_hull_meV_per_atom": 5, "magnetic_order": "none"}, "notes_on_the_results": {"notes": ["By Löwdin's projections, Cu's d orbitals hold 9.84 electrons, and dxy + dx²−y² − (dxz + dyz)/2 − dz² is +0.01, with z along the axis of Vzz. These counts move charge from anions to cations, so they compare only between sites with like neighbours, and to about 0.03 electron. A positive imbalance makes Vzz more positive, but uneven p orbitals, which aren't counted, often outweigh it."]}, "run_times": {"this_property": ["r²SCAN+rVV10 single point with electric field gradients (8 atoms, 144 k-points): 20 s on 4 vCPUs (AMD EPYC).", "r²SCAN+rVV10 single point (8 atoms, 144 k-points): 22 s on 4 vCPUs (AMD EPYC).", "Together these used 2.8 vCPU-minutes."]}}